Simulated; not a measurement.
{"formula": "Sc8IrSn2", "space_group": "C2/m", "property": "magnetic ground state among collinear orders", "method": {"name": "r²SCAN", "program": "dft", "known_error": "On metals with no moment on V to Ni or in an f shell in our tests, it told rightly whether a magnet has a net moment or is an antiferromagnet in 4 of 7, gave moments to 7 of 18 that have no magnetic order, and made weak magnets' moments several times too large. Its competing phases and elements may have used any of our builds. Put on one zero, their energies agreed within 0.13 meV per atom in nine of ten, but about one magnetic run in fifty ended in another state."}, "notes": ["The moments are spins alone, and a site's is that within a sphere whose radius is about 0.4 of its atom's shortest bond.", "A label such as Sc2 counts that element's sites, in the structure's order.", "The values with spin–orbit coupling rest on a further run, with no atom moved and the spins started along c. All the others leave it out."], "caution": "Some of these results are doubtful; see the notes after them.", "values": {"magnetic_order": "antiferromagnetic", "kind_of_order_is_decided_in_this_method": true, "net_moment_μB_per_formula_unit": 0.0, "site_moments_μB": {"Sc2": [0.11, -0.11], "Sc3": [0.26, -0.26]}, "with_spin_orbit": {"sizes_of_spin_moments_μB": {"Sc": {"from": 0.01, "to": 0.26}}}, "without_it_on_the_same_k_points": {"sizes_of_spin_moments_μB": {"Sc": {"from": 0.01, "to": 0.26}}}, "list_of_orders": [{"order": "the ground state's order (spins opposed in none of the Sc3–Sc3 pairs at 3.15 Å, none at 4.70 Å and all at 4.97 Å)", "energy_meV_per_magnetic_atom": -4.0}, {"order": "parallel spins", "energy_meV_per_magnetic_atom": 0}, {"order": "another order", "energy_meV_per_magnetic_atom": 4.1}]}, "structure": {"cell": {"a": 18.21, "b": 4.696, "c": 6.155, "beta": 107.09}, "sites": [["Sc", "4i", 0.0882, 0, 0.458], ["Sc", "4i", 0.1456, 0, 0.0098], ["Sc", "4i", 0.2771, 0, 0.6757], ["Sc", "4i", 0.479, 0, 0.209], ["Ir", "2a", 0, 0, 0], ["Sn", "4i", 0.3213, 0, 0.249]], "relaxed_in": "r²SCAN", "starting_structure": "a calculated one from the Alexandria database"}, "ground_state": {"method": "r²SCAN", "program": "dft", "energy_above_hull_meV_per_atom": 96}, "notes_on_the_results": {"notes": ["By their coarse meshes of k-points, the list's energies can be several meV off.", "Spins are parallel out to 4.70 Å, and opposed in all of the Sc3–Sc3 pairs at 4.97 Å and in all at 6.16 Å. The spins form (001) layers 2.1 to 3.8 Å apart, two up and two down. DFT often gives a metal weak moments that the real one lacks, so this one's may not be real.", "This is the lowest state found from 14 collinear starts. The list's distances and energies, per magnetic atom, are from rougher runs with fewer k-points, on the structure relaxed from parallel spins. With the full k-points, and relaxed only where that promised a gain, this state lies 4.6 meV per magnetic atom below parallel spins. Relaxing this order promised next to no gain, so its structure is the one to which the parallel start relaxed. The list leaves out further states, from +1.5 up. The atoms that count as magnetic here are 1/4 of the Sc."]}}